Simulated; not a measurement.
{"material": "amorphous SiO₂/largely crystalline HfO₂ with an oxide layer of 75% La and 25% Lu", "family": "dipole layers between amorphous silica and largely crystalline hafnia", "design": {"dopant": "Lu", "codopant": "La", "share": 75}, "added_cations_1e14_per_cm2": {"La": 5.44, "Lu": 1.81}, "method": "Learned potentials made this structure. NEP89 quenched the two films, and PET-MAD relaxed them, and then, with every mass set to 25 u, melted the middle of the stack at 5000 K, held it at 3200 K for 4.5 ps, cooled it to 1400 K in 9 ps and then to 100 K, and relaxed it. r²SCAN at 500 eV (PAW, Γ point, dipole correction) then relaxed it for up to 12 steps, towards 0.12 eV/Å. Atoms tagged 0 stayed where the potentials put them, and those tagged 2 moved as one body. The undoped stacks' and crystalline oxides' values were calculated beforehand in the DFT code, with the same PAW files. A threshold shift is the vacuum step of a blank, which is the same stack with a layer of HfO₂, less this stack's.", "check_against_measurements": "This method missed its check: for six elements, differences between mean shifts were 0.32 V off, where 0.25 was allowed and predicting no change gives 0.44. That supports a large change's direction, and not its size. The other quantities are unchecked. No measured shift was compared for Lu.", "limits": "There is no silicon channel, gate metal or fixed charge, and the layer was put at the interface by hand. The potentials have no explicit long-range electrostatics. PET-MAD's energies favour large dipoles more than r²SCAN's do, so it probably exaggerates differences between layers. The slab's free faces can set its gap. The melt's height is fixed by an assumed volume for each oxide, which the added thickness mostly repeats.", "note": "This is one small glass. Its step scatters from glass to glass by 0.6 to 1.2 V, depending on the layer, so only the mean of many is a prediction. A state's shares are as the DFT code divides it among the atoms, and another division would give other shares.", "zero_of_the_shifts": "The blank only adds HfO₂ to HfO₂, which should shift nothing, yet its vacuum step lies 0.26 ± 0.05 V from that of the stack with no layer, for an unknown cause. So the zero of these shifts is unsure by about that much, and those from the blank were mostly more negative than the measured ones.", "threshold_shift_of_all_cells_V": {"mean": -0.518, "standard_error": 0.065, "cells": 128, "mean_from_the_stack_with_no_layer": -0.254}, "r2SCAN": {"vacuum_step_hafnia_less_silica_eV": -1.616, "slab_gap_eV": 4.365, "highest_filled_state_shares": {"Si": 0.01, "O": 0.94, "Hf": 0.02, "La": 0.02, "Lu": 0.0}, "lowest_empty_state_shares": {"Si": 0.0, "O": 0.41, "Hf": 0.58, "La": 0.01, "Lu": 0.0}, "threshold_shift_V": 0.223, "largest_force_left_eV_per_angstrom": 0.051, "dopants": {"La": {"effective_coordination_number": 5.73, "oxygen_bond_angstrom": 2.437, "share_of_its_oxygens_on_Si": 0.38, "share_of_its_oxygens_on_Hf": 0.62}, "Lu": {"effective_coordination_number": 4.97, "oxygen_bond_angstrom": 2.165, "share_of_its_oxygens_on_Si": 0.36, "share_of_its_oxygens_on_Hf": 0.55}}, "Si_O_Si_bridges": 43, "oxygens_on_one_Si": 10, "O_O_bonds": 0}, "structure_from_the_learned_potentials": {"cell_angstrom": [10.5, 10.5, 29.0], "elements": "Si O O O O O O O O O Si Si O Si O O O O O Si O O Si Si Si O O Si O O O O O Si Si Si Si O O O Si O Si O O Si O Si O O O O O O O Si Si O O Si O Si Si O O Si O O O O O Si Hf Hf O Hf Hf O O O Hf O Hf O O O O O O O O O O O Hf Hf O O O O O O O O O O O Hf O O O Hf O Hf Hf O Hf O O Hf O Hf Hf O O Hf O O Hf O O Hf Hf O Hf O O O Hf O Hf O O Hf La La O Lu Lu O O O O La O O La La O O O O O La", "tags": "01001000000011111010000110011010001111010101011010101011001001100001111011121212221222222221112211222112122112121211121212221112211121211112122111111111111111111111", "positions_angstrom": [[1.001, 0.464, 6.087], [0.691, 9.159, 9.798], [0.733, 9.462, 5.46], [10.414, 1.648, 5.746], [2.755, 7.662, 10.531], [9.079, 9.995, 8.424], [3.467, 5.588, 7.299], [7.79, 6.24, 5.099], [2.524, 7.428, 5.474], [0.857, 7.606, 7.412], [3.625, 1.691, 6.551], [9.263, 5.832, 5.682], [4.746, 3.631, 11.256], [3.894, 8.715, 11.081], [2.326, 2.198, 11.343], [7.552, 3.978, 12.29], [2.456, 4.679, 12.116], [1.061, 4.887, 7.649], [0.684, 0.281, 12.379], [0.24, 6.236, 8.042], [2.949, 3.075, 7.037], [9.174, 3.035, 7.779], [0.988, 7.881, 5.81], [8.183, 5.064, 11.319], [0.746, 1.621, 11.45], [4.939, 6.402, 5.151], [7.831, 2.153, 5.721], [0.457, 0.272, 14.008], [0.406, 6.538, 9.634], [4.55, 7.909, 7.231], [4.817, 1.538, 10.063], [6.599, 3.22, 7.779], [0.977, 0.293, 7.693], [2.572, 4.368, 7.912], [5.861, 2.426, 10.946], [0.081, 10.408, 8.984], [9.95, 6.982, 12.916], [7.384, 8.932, 10.259], [10.41, 6.859, 5.089], [5.26, 8.049, 11.733], [3.802, 6.824, 6.266], [7.233, 2.529, 10.037], [9.294, 2.764, 6.155], [8.379, 4.668, 9.71], [5.089, 1.95, 5.883], [6.497, 7.64, 10.764], [2.806, 4.094, 9.483], [7.906, 3.385, 8.756], [6.07, 1.615, 12.337], [3.947, 0.714, 7.784], [3.275, 9.482, 12.347], [9.305, 6.053, 7.306], [0.754, 9.288, 14.646], [6.349, 5.993, 7.261], [0.308, 6.36, 14.189], [3.11, 3.678, 11.037], [7.565, 9.588, 8.755], [6.233, 4.165, 5.324], [0.643, 7.663, 12.005], [6.339, 5.727, 5.654], [6.504, 0.295, 8.529], [4.924, 0.367, 9.002], [1.132, 7.76, 10.452], [2.498, 0.951, 5.639], [7.126, 8.416, 7.736], [6.422, 2.822, 6.192], [9.533, 4.225, 5.429], [7.411, 6.49, 11.359], [5.695, 7.023, 9.5], [0.145, 1.182, 9.99], [4.391, 9.542, 9.766], [5.906, 7.376, 7.966], [3.67, 0.307, 18.629], [9.015, 3.248, 19.682], [5.081, 4.138, 17.96], [8.857, 7.05, 23.482], [5.415, 8.016, 19.72], [1.854, 8.304, 21.898], [3.692, 9.506, 20.308], [1.857, 0.329, 22.092], [3.606, 9.716, 22.381], [5.356, 8.304, 21.9], [5.536, 8.528, 16.316], [0.109, 5.9, 23.905], [3.606, 3.093, 23.853], [8.856, 5.577, 22.096], [0.106, 8.34, 23.854], [5.355, 3.053, 21.896], [7.102, 3.092, 23.852], [7.106, 8.342, 23.857], [3.608, 0.653, 23.906], [6.917, 9.597, 20.16], [3.602, 4.376, 20.213], [5.186, 9.465, 18.226], [3.607, 4.465, 22.381], [0.106, 9.714, 22.384], [9.069, 7.075, 17.388], [8.813, 7.946, 13.387], [0.107, 3.091, 23.85], [7.105, 0.652, 23.911], [1.857, 3.054, 21.896], [6.897, 7.349, 15.609], [0.557, 1.309, 17.07], [3.607, 5.902, 23.908], [3.517, 7.062, 19.629], [8.856, 8.304, 21.9], [5.358, 0.328, 22.092], [5.182, 2.626, 16.344], [7.077, 3.906, 20.145], [5.355, 5.579, 22.093], [1.715, 1.255, 14.474], [7.106, 9.715, 22.386], [3.438, 1.88, 19.799], [1.858, 7.049, 23.48], [5.208, 3.145, 19.741], [5.709, 1.588, 18.446], [7.144, 0.085, 18.438], [8.855, 0.328, 22.097], [1.972, 3.922, 17.875], [5.357, 1.8, 23.48], [7.228, 7.052, 19.506], [8.856, 1.8, 23.481], [5.356, 7.05, 23.482], [7.105, 5.903, 23.906], [5.768, 1.309, 14.984], [1.893, 8.286, 19.838], [7.008, 9.92, 16.528], [0.107, 0.652, 23.907], [1.858, 1.801, 23.479], [0.168, 4.367, 20.289], [0.493, 7.006, 19.189], [1.828, 3.26, 19.807], [7.105, 4.466, 22.381], [9.051, 4.301, 18.049], [0.107, 4.465, 22.381], [0.062, 9.381, 20.248], [8.552, 1.45, 18.849], [6.828, 3.655, 15.791], [9.121, 7.84, 19.34], [1.859, 5.579, 22.09], [10.489, 0.366, 18.651], [3.602, 8.343, 23.851], [8.856, 3.054, 21.898], [1.881, 2.474, 16.12], [7.678, 2.336, 13.92], [4.058, 0.802, 13.585], [9.611, 5.558, 12.092], [0.727, 4.333, 13.21], [3.524, 5.68, 17.992], [0.346, 1.887, 19.853], [2.399, 6.606, 16.432], [9.433, 0.635, 14.432], [10.355, 2.742, 12.181], [2.42, 7.803, 14.262], [3.485, 1.293, 16.927], [8.997, 9.506, 18.181], [7.146, 5.542, 17.267], [8.857, 8.786, 15.512], [3.651, 3.26, 15.308], [5.219, 7.002, 17.701], [0.658, 3.823, 15.273], [1.884, 9.826, 18.458], [4.165, 9.08, 15.033], [0.319, 5.572, 16.882]]}, "structure_after_r2SCAN": {"cell_angstrom": [10.5, 10.5, 29.0], "elements": "Si O O O O O O O O O Si Si O Si O O O O O Si O O Si Si Si O O Si O O O O O Si Si Si Si O O O Si O Si O O Si O Si O O O O O O O Si Si O O Si O Si Si O O Si O O O O O Si Hf Hf O Hf Hf O O O Hf O Hf O O O O O O O O O O O Hf Hf O O O O O O O O O O O Hf O O O Hf O Hf Hf O Hf O O Hf O Hf Hf O O Hf O O Hf O O Hf Hf O Hf O O O Hf O Hf O O Hf La La O Lu Lu O O O O La O O La La O O O O O La", "tags": "01001000000011111010000110011010001111010101011010101011001001100001111011121212221222222221112211222112122112121211121212221112211121211112122111111111111111111111", "positions_angstrom": [[1.001, 0.464, 6.087], [0.701, 9.192, 9.789], [0.733, 9.462, 5.46], [10.414, 1.648, 5.746], [2.816, 7.679, 10.388], [9.079, 9.995, 8.424], [3.467, 5.588, 7.299], [7.79, 6.24, 5.099], [2.524, 7.428, 5.474], [0.857, 7.606, 7.412], [3.625, 1.691, 6.551], [9.263, 5.832, 5.682], [4.791, 3.639, 11.262], [3.906, 8.742, 11.001], [2.331, 2.288, 11.268], [7.62, 4.008, 12.229], [2.522, 4.784, 12.05], [1.061, 4.887, 7.649], [0.742, 0.342, 12.269], [0.24, 6.236, 8.042], [2.949, 3.075, 7.037], [9.174, 3.035, 7.779], [0.988, 7.881, 5.81], [8.187, 5.123, 11.268], [0.771, 1.691, 11.372], [4.939, 6.402, 5.151], [7.831, 2.153, 5.721], [0.67, 0.355, 13.903], [0.418, 6.557, 9.622], [4.55, 7.909, 7.231], [4.824, 1.589, 10.023], [6.599, 3.22, 7.779], [0.977, 0.293, 7.693], [2.572, 4.368, 7.912], [5.895, 2.439, 10.907], [0.073, 10.43, 8.975], [9.997, 7.107, 12.773], [7.382, 8.941, 10.259], [10.41, 6.859, 5.089], [5.238, 8.074, 11.718], [3.802, 6.824, 6.266], [7.278, 2.517, 10.02], [9.294, 2.764, 6.155], [8.352, 4.709, 9.667], [5.089, 1.95, 5.883], [6.485, 7.662, 10.763], [2.868, 4.142, 9.466], [7.906, 3.385, 8.756], [6.17, 1.575, 12.239], [3.947, 0.714, 7.784], [3.254, 9.538, 12.223], [9.305, 6.053, 7.306], [1.012, 9.383, 14.529], [6.349, 5.993, 7.261], [0.238, 6.515, 14.129], [3.164, 3.732, 11.01], [7.565, 9.588, 8.755], [6.233, 4.165, 5.324], [0.812, 7.646, 11.948], [6.339, 5.727, 5.654], [6.504, 0.295, 8.529], [4.942, 0.398, 8.983], [1.198, 7.786, 10.372], [2.498, 0.951, 5.639], [7.126, 8.416, 7.736], [6.422, 2.822, 6.192], [9.533, 4.225, 5.429], [7.356, 6.499, 11.385], [5.698, 7.026, 9.499], [0.133, 1.241, 9.934], [4.45, 9.561, 9.723], [5.906, 7.376, 7.966], [3.937, 0.482, 18.301], [9.275, 3.403, 19.368], [5.328, 4.303, 17.661], [9.126, 7.26, 23.155], [5.671, 8.208, 19.421], [2.122, 8.515, 21.57], [3.954, 9.717, 19.991], [2.126, 0.54, 21.765], [3.875, 9.927, 22.054], [5.625, 8.515, 21.572], [5.792, 8.625, 16.03], [0.378, 6.111, 23.578], [3.875, 3.304, 23.525], [9.125, 5.788, 21.769], [0.375, 8.55, 23.527], [5.624, 3.264, 21.569], [7.371, 3.303, 23.524], [7.375, 8.553, 23.53], [3.876, 0.864, 23.579], [7.184, 9.808, 19.836], [3.859, 4.564, 19.89], [5.446, 9.633, 17.905], [3.876, 4.676, 22.054], [0.375, 9.925, 22.057], [9.272, 7.218, 17.165], [8.918, 8.194, 13.074], [0.376, 3.302, 23.523], [7.374, 0.863, 23.583], [2.126, 3.265, 21.569], [7.113, 7.407, 15.322], [0.848, 1.56, 16.84], [3.876, 6.113, 23.581], [3.764, 7.275, 19.352], [9.124, 8.515, 21.572], [5.627, 0.539, 21.765], [5.419, 2.795, 16.072], [7.341, 4.078, 19.816], [5.624, 5.79, 21.766], [1.91, 1.383, 14.27], [7.375, 9.926, 22.059], [3.696, 2.062, 19.468], [2.127, 7.26, 23.152], [5.467, 3.314, 19.426], [5.966, 1.75, 18.148], [7.407, 0.248, 18.092], [9.124, 0.539, 21.77], [2.25, 4.098, 17.581], [5.626, 2.011, 23.152], [7.475, 7.252, 19.268], [9.125, 2.011, 23.154], [5.625, 7.261, 23.155], [7.374, 6.114, 23.579], [5.998, 1.368, 14.862], [2.145, 8.494, 19.517], [7.275, 9.986, 16.224], [0.376, 0.863, 23.579], [2.126, 2.012, 23.152], [0.432, 4.552, 19.955], [0.74, 7.212, 18.91], [2.078, 3.411, 19.493], [7.374, 4.676, 22.054], [9.303, 4.427, 17.729], [0.376, 4.676, 22.053], [0.328, 9.591, 19.946], [8.807, 1.62, 18.516], [7.089, 3.757, 15.529], [9.363, 8.043, 19.071], [2.128, 5.79, 21.762], [10.736, 0.559, 18.345], [3.871, 8.554, 23.524], [9.124, 3.265, 21.57], [2.148, 2.686, 15.837], [7.907, 2.313, 13.749], [4.234, 0.81, 13.503], [9.624, 5.678, 11.973], [0.735, 4.47, 13.027], [3.784, 5.842, 17.768], [0.589, 2.055, 19.584], [2.652, 6.724, 16.186], [9.666, 0.698, 14.4], [10.362, 2.802, 12.115], [2.609, 7.813, 14.065], [3.725, 1.456, 16.61], [9.268, 9.68, 17.872], [7.388, 5.66, 16.966], [9.109, 8.839, 15.278], [3.912, 3.408, 14.99], [5.482, 7.153, 17.451], [0.858, 3.989, 15.053], [2.143, 10.014, 18.136], [4.375, 9.159, 14.79], [0.539, 5.726, 16.674]]}, "run_times": ["melt and quench of 2 cells with the learned potential PET-MAD, 64 runs (164 atoms): 2,238 to 6,788 s each on 4 vCPUs (AMD EPYC, Intel Xeon).", "r²SCAN relaxation, 128 runs (164 atoms): 142 to 1,430 s each on 16 vCPUs (AMD EPYC, Intel Xeon).", "HSE06 single point, 4 runs (164 atoms): 454 to 847 s each on 16 vCPUs (AMD EPYC, Intel Xeon)."]}